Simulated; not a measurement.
{"formula": "MoZn2", "space_group": "Fd-3m", "property": "plasma frequency and Fermi velocity", "method": {"name": "r²SCAN", "program": "The DFT code and BoltzTraP2 26.3.1", "known_error": "In our tests on 28 metals, its plasma frequencies missed the measured ones by 13% in the median and were mostly too high, most of all in the magnets Fe and FeSn, at 1.7 and 2.6 times the measured."}, "notes": ["BoltzTraP2 interpolated the bands from 560 irreducible k-points. The sums over the Fermi surface are at 300 K, without spin–orbit coupling. The plasma frequency is Drude's, unscreened. All electrons are taken to have one mean free path λ, which isn't calculated. Correlations that make electrons heavier are left out."], "caution": "The crystal's structure or ground state is in some doubt; see the notes after the results.", "values": {"plasma_frequency_eV": 3.07, "rms_fermi_velocity_1e5_m_per_s": 4.09, "resistivity_times_mean_free_path_1e-16_ohm_m2": 22.2}, "structure": {"origin_choice": 2, "cell": {"a": 6.899}, "sites": [["Mo", "8a", 0.125, 0.125, 0.125], ["Zn", "16d", 0.5, 0.5, 0.5]], "relaxed_in": "r²SCAN", "starting_structure": "a calculated one from the Open Quantum Materials Database"}, "ground_state": {"method": "r²SCAN", "program": "dft", "energy_above_hull_meV_per_atom": 49, "magnetic_order": "none"}, "notes_on_the_results": {"notes": ["On their own k-mesh, these sums have 0.30 states per eV and atom at the Fermi level.", "The remaining notes are on the crystal's structure and ground state.", "Another structure of this formula, one built by analogy with a form of MoBe₂, in space group P6_3/mmc, lies 10 meV per atom below the crystal."]}, "run_times": {"this_property": ["r²SCAN single point with band energies, 6 runs (6 atoms, 8×8×8 k-mesh): from 7 s (bands at 45 k-points) to 18 s (bands at 320 k-points) on 4 vCPUs (AMD EPYC), summing to 74 s.", "r²SCAN single point with band energies (6 atoms, 8×8×8 k-mesh, bands at 560 k-points): 7 s on 16 vCPUs (AMD EPYC).", "BoltzTraP2, band interpolation and Boltzmann transport, 4 runs (6 atoms, 4 bands): from 4 s (220 irreducible k-points) to 7 s (560 irreducible k-points) on 4 vCPUs (AMD EPYC), summing to 23 s.", "Together these used 8.3 vCPU-minutes."]}}